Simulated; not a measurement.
{"formula": "Sr3Bi2O", "space_group": "Pbam", "property": "electric field gradients and quadrupole couplings", "method": {"name": "r²SCAN+rVV10", "program": "dft", "known_error": "In our tests on 74 crystals, 83 quadrupole couplings of various elements lay typically 10% from the measured ones, and within 25% four times in five, though small ones can be far off."}, "notes": ["The gradients are for atoms at rest. Vzz is the tensor's principal value of largest size. A coupling is the size of eQVzz/h, for the isotope's tabulated quadrupole moment Q (Stone, IAEA, INDC(NDS)-0833, 2021, and for Bi arXiv:2503.19488). A site's number counts its element's sites in the structure's order. The gradients are calculated with harder PAW data than usual, which can change the gradients at elements other than Bi by about a tenth.", "Spin–orbit coupling is left out, which can move the gradients at and beside Bi. In our tests it moved some heavy elements' by next to nothing, and Bi's in Bi₂Se₃ by over half."], "caution": "Some of these results are doubtful; see the notes after them.", "structure": {"cell": {"a": 12.034, "b": 12.451, "c": 4.868}, "sites": [["Sr", "4g", 0.0328, 0.1689, 0], ["Sr", "4g", 0.1786, 0.5222, 0], ["Sr", "4h", 0.2464, 0.7339, 0.5], ["Bi", "4h", 0.0106, 0.378, 0.5], ["Bi", "4h", 0.1216, 0.9693, 0.5], ["O", "4g", 0.2281, 0.1899, 0]], "relaxed_in": "r²SCAN+rVV10", "starting_structure": "a guess, made by putting other elements into a known structure and scaling its cell"}, "values": {"sites": {"Sr1": {"Vzz_1e21_V_per_m2": -9.39, "asymmetry": 0.09, "isotope": "87Sr", "quadrupole_coupling_size_MHz": 69.3, "highest_NQR_line_MHz": 11.5}, "Sr2": {"Vzz_1e21_V_per_m2": -8.32, "asymmetry": 0.13, "isotope": "87Sr", "quadrupole_coupling_size_MHz": 61.3, "highest_NQR_line_MHz": 10.2}, "Sr3": {"Vzz_1e21_V_per_m2": -12.1, "asymmetry": 0.12, "isotope": "87Sr", "quadrupole_coupling_size_MHz": 89.5, "highest_NQR_line_MHz": 14.9}, "Bi1": {"Vzz_1e21_V_per_m2": 111, "asymmetry": 0.06, "Vzz_axis": "along b (towards a neighbouring Bi)", "isotope": "209Bi", "quadrupole_coupling_size_MHz": 1137, "highest_NQR_line_MHz": 189}, "Bi2": {"Vzz_1e21_V_per_m2": 109, "asymmetry": 0.15, "Vzz_axis": "towards a neighbouring Bi", "isotope": "209Bi", "quadrupole_coupling_size_MHz": 1113, "highest_NQR_line_MHz": 185}, "O": {"Vzz_1e21_V_per_m2": 0.72, "asymmetry": 0.22, "isotope": "17O", "quadrupole_coupling_size_MHz": 0.445, "highest_NQR_line_MHz": 0.132}}}, "ground_state": {"method": "r²SCAN+rVV10", "program": "dft", "energy_above_hull_meV_per_atom": 74, "magnetic_order": "none"}, "notes_on_the_results": {"notes": ["By Löwdin's projections, Bi1's p orbital along the axis of Vzz holds 0.90 electrons, and the two across it 1.41 each on average; Bi2's p orbital along the axis of Vzz holds 0.91 electrons, and the two across it 1.40 each on average. These counts move charge from anions to cations, so they compare only between sites with like neighbours, and to about 0.03 electron. In our tests such counts followed large changes of a gradient, but not always those of about 10%.", "At Sr1, Sr2, Sr3 and O, a coarser mesh of k-points may change the gradient by up to a quarter, or by 0.04 × 10²¹ V/m² where it is small.", "The remaining notes are on the crystal's structure and ground state.", "Another structure of this formula, one from Alexandria in space group Cmcm, lies 32 meV per atom below the crystal.", "The ground state's bands, in r²SCAN+rVV10, touch or overlap only slightly, and that functional can close a real gap.", "Spin–orbit coupling takes the ground state's density of states at the Fermi level from 0.05 to 0.10 per eV per atom."]}, "run_times": {"this_property": ["r²SCAN+rVV10 single point with electric field gradients, 2 runs (24 atoms, 800 eV cutoff): 60 s (126 k-points) and 2.4 min (252 k-points) on 16 vCPUs (AMD EPYC).", "r²SCAN+rVV10 single point (24 atoms, 126 k-points): 40 s on 16 vCPUs (AMD EPYC).", "Together these used 65 vCPU-minutes."]}}